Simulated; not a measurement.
{"material": "amorphous SiO₂/largely crystalline HfO₂ with an oxide layer of 75% Na and 25% In", "family": "dipole layers between amorphous silica and largely crystalline hafnia", "design": {"dopant": "In", "codopant": "Na", "share": 75}, "added_cations_1e14_per_cm2": {"In": 1.81, "Na": 5.44}, "method": "Learned potentials made this structure. NEP89 quenched the two films, and PET-MAD relaxed them, and then, with every mass set to 25 u, melted the middle of the stack at 5000 K, held it at 3200 K for 4.5 ps, cooled it to 1400 K in 9 ps and then to 100 K, and relaxed it. r²SCAN at 500 eV (PAW, Γ point, dipole correction) then relaxed it for up to 12 steps, towards 0.12 eV/Å. Atoms tagged 0 stayed where the potentials put them, and those tagged 2 moved as one body. The undoped stacks' and crystalline oxides' values were calculated beforehand in the DFT code, with the same PAW files. A threshold shift is the vacuum step of a blank, which is the same stack with a layer of HfO₂, less this stack's.", "check_against_measurements": "This method missed its check: for six elements, differences between mean shifts were 0.32 V off, where 0.25 was allowed and predicting no change gives 0.44. That supports a large change's direction, and not its size. The other quantities are unchecked. No measured shift was compared for In. No measured shift was compared for Na.", "limits": "There is no silicon channel, gate metal or fixed charge, and the layer was put at the interface by hand. The potentials have no explicit long-range electrostatics. PET-MAD's energies favour large dipoles more than r²SCAN's do, so it probably exaggerates differences between layers. The slab's free faces can set its gap. The melt's height is fixed by an assumed volume for each oxide, which the added thickness mostly repeats.", "note": "This is one small glass. Its step scatters from glass to glass by 0.6 to 1.2 V, depending on the layer, so only the mean of many is a prediction. A state's shares are as the DFT code divides it among the atoms, and another division would give other shares.", "zero_of_the_shifts": "The blank only adds HfO₂ to HfO₂, which should shift nothing, yet its vacuum step lies 0.26 ± 0.05 V from that of the stack with no layer, for an unknown cause. So the zero of these shifts is unsure by about that much, and those from the blank were mostly more negative than the measured ones.", "threshold_shift_of_all_cells_V": {"mean": -1.382, "standard_error": 0.087, "cells": 126, "mean_from_the_stack_with_no_layer": -1.115}, "r2SCAN": {"vacuum_step_hafnia_less_silica_eV": 0.472, "slab_gap_eV": 3.373, "highest_filled_state_shares": {"O": 0.95, "Si": 0.0, "Hf": 0.05, "In": 0.0, "Na": 0.0}, "lowest_empty_state_shares": {"O": 0.6, "Si": 0.28, "Hf": 0.0, "In": 0.05, "Na": 0.05}, "threshold_shift_V": -2.061, "largest_force_left_eV_per_angstrom": 0.415, "dopants": {"In": {"effective_coordination_number": 5.3, "oxygen_bond_angstrom": 2.166, "share_of_its_oxygens_on_Si": 0.67, "share_of_its_oxygens_on_Hf": 0.33}, "Na": {"effective_coordination_number": 4.05, "oxygen_bond_angstrom": 2.385, "share_of_its_oxygens_on_Si": 0.73, "share_of_its_oxygens_on_Hf": 0.45}}, "Si_O_Si_bridges": 42, "oxygens_on_one_Si": 12, "O_O_bonds": 0}, "structure_from_the_learned_potentials": {"cell_angstrom": [10.5, 10.5, 28.0], "elements": "O Si O O Si O O O O O O O Si Si O O Si Si O O Si O O O O O O Si Si O Si Si O Si Si Si O Si O O O Si Si O O O O O Si Si O O Si Si O O O O O O Si O O O O Si O O O O Si O O O O Hf O O Hf O O O O O O O Hf O O O O O O Hf O O O O Hf O O O Hf Hf O O Hf Hf O O O O O O O O Hf O Hf O Hf Hf O Hf O Hf O Hf O Hf Hf O Hf O O Hf O Hf Hf O O Hf O Hf In Na O O Na In Na Na Na O Na O O O", "tags": "11101010001001110000010010011111101100010101111100010010000101001011001012222211221111222121212211221211112221111112122212222121211121212221121111111111111111", "positions_angstrom": [[2.098, 2.352, 8.953], [9.588, 7.454, 14.411], [10.357, 1.2, 10.105], [10.174, 3.996, 5.068], [7.989, 3.874, 12.984], [6.128, 1.006, 5.546], [4.845, 2.119, 9.375], [4.032, 7.667, 8.169], [0.287, 7.834, 7.384], [8.171, 8.088, 7.733], [5.006, 0.394, 15.346], [9.475, 1.37, 5.459], [5.433, 10.312, 6.44], [3.572, 3.106, 9.074], [9.545, 9.136, 9.748], [9.125, 8.43, 13.148], [9.619, 8.668, 8.134], [2.504, 10.096, 6.702], [2.319, 4.42, 5.446], [2.261, 8.677, 5.9], [0.765, 8.012, 5.839], [6.83, 7.131, 9.743], [1.303, 0.606, 6.329], [10.314, 9.224, 5.229], [8.579, 10.474, 11.821], [5.412, 8.695, 6.123], [7.575, 3.194, 5.37], [0.261, 4.737, 13.62], [6.034, 9.62, 15.345], [3.294, 4.18, 10.361], [5.732, 7.805, 10.804], [9.121, 0.174, 10.309], [10.453, 3.88, 9.533], [4.936, 7.294, 6.865], [2.651, 3.76, 11.878], [0.817, 2.508, 9.981], [6.409, 2.52, 7.672], [6.594, 1.3, 8.734], [6.242, 6.45, 7.312], [1.542, 2.637, 11.44], [8.523, 5.543, 8.292], [7.834, 9.317, 12.746], [10.264, 0.127, 6.113], [7.848, 0.962, 9.596], [0.473, 4.253, 15.139], [0.25, 8.11, 15.319], [6.688, 8.609, 11.858], [7.126, 9.882, 14.111], [9.132, 2.937, 5.776], [0.816, 5.0, 5.7], [6.099, 10.469, 7.923], [2.13, 7.901, 10.065], [6.217, 2.586, 6.047], [9.75, 4.507, 8.166], [1.713, 4.768, 12.775], [9.269, 3.171, 7.381], [0.504, 5.069, 7.298], [4.152, 6.164, 5.989], [0.719, 6.55, 5.136], [5.318, 8.178, 15.478], [3.755, 4.588, 6.219], [3.999, 3.551, 12.735], [2.544, 9.824, 8.294], [3.454, 4.271, 7.783], [4.925, 6.567, 11.439], [7.463, 6.754, 8.305], [4.649, 8.909, 10.203], [7.671, 3.205, 14.413], [3.888, 0.28, 6.299], [4.923, 3.544, 5.721], [3.27, 8.645, 9.275], [9.679, 10.195, 7.576], [1.41, 0.744, 19.229], [2.748, 2.469, 20.912], [0.022, 2.461, 21.107], [4.152, 7.71, 21.402], [2.78, 0.712, 22.863], [8.032, 0.713, 22.863], [10.447, 4.104, 17.239], [6.734, 9.924, 16.817], [0.016, 5.957, 21.111], [8.026, 4.212, 22.878], [1.336, 4.184, 18.852], [9.18, 4.195, 19.252], [1.173, 2.33, 17.179], [3.668, 6.018, 17.252], [9.399, 4.208, 21.402], [2.776, 4.209, 22.873], [0.341, 0.706, 22.922], [9.143, 7.594, 18.995], [2.74, 5.955, 20.915], [9.622, 3.931, 12.763], [7.989, 5.955, 20.917], [7.827, 5.851, 18.711], [7.999, 2.471, 20.917], [0.023, 9.456, 21.103], [6.412, 2.474, 17.203], [4.056, 9.471, 17.435], [1.49, 2.46, 22.494], [8.029, 7.708, 22.868], [3.875, 7.672, 19.272], [5.588, 7.715, 22.932], [5.034, 7.59, 17.517], [0.021, 0.76, 17.791], [3.886, 2.466, 17.267], [9.169, 2.295, 17.273], [4.152, 4.212, 21.402], [6.741, 2.463, 22.499], [5.269, 9.46, 21.11], [6.299, 5.974, 17.287], [9.161, 0.735, 19.323], [6.603, 4.199, 19.043], [1.399, 7.842, 18.939], [3.844, 4.234, 19.224], [1.32, 9.68, 17.197], [0.338, 7.709, 22.927], [5.146, 4.166, 17.515], [5.592, 0.712, 22.925], [9.404, 7.706, 21.399], [5.585, 4.212, 22.931], [7.8, 9.504, 18.72], [4.158, 0.714, 21.398], [2.777, 7.708, 22.869], [6.736, 5.961, 22.502], [5.273, 2.464, 21.109], [7.789, 2.511, 18.789], [5.265, 5.963, 21.116], [2.609, 9.518, 18.85], [2.746, 9.459, 20.914], [2.344, 5.979, 18.791], [0.058, 7.979, 17.377], [7.118, 3.34, 11.703], [1.489, 9.456, 22.494], [8.638, 5.042, 16.993], [7.998, 9.459, 20.915], [2.52, 2.507, 18.784], [0.335, 4.207, 22.928], [9.409, 0.708, 21.397], [6.739, 9.46, 22.496], [3.931, 0.769, 19.249], [9.271, 9.638, 17.318], [1.485, 5.956, 22.498], [6.594, 7.892, 18.784], [5.171, 0.825, 17.546], [5.602, 4.746, 11.979], [7.948, 1.412, 15.59], [7.283, 5.391, 13.179], [6.643, 0.692, 19.001], [2.342, 5.937, 9.032], [7.198, 5.281, 15.358], [5.288, 2.482, 14.428], [3.007, 5.03, 15.136], [2.857, 9.524, 15.469], [5.237, 4.451, 15.509], [0.494, 7.809, 11.579], [8.337, 7.069, 15.315], [10.342, 6.305, 13.501], [0.764, 6.037, 17.313]]}, "structure_after_r2SCAN": {"cell_angstrom": [10.5, 10.5, 28.0], "elements": "O Si O O Si O O O O O O O Si Si O O Si Si O O Si O O O O O O Si Si O Si Si O Si Si Si O Si O O O Si Si O O O O O Si Si O O Si Si O O O O O O Si O O O O Si O O O O Si O O O O Hf O O Hf O O O O O O O Hf O O O O O O Hf O O O O Hf O O O Hf Hf O O Hf Hf O O O O O O O O Hf O Hf O Hf Hf O Hf O Hf O Hf O Hf Hf O Hf O O Hf O Hf Hf O O Hf O Hf In Na O O Na In Na Na Na O Na O O O", "tags": "11101010001001110000010010011111101100010101111100010010000101001011001012222211221111222121212211221211112221111112122212222121211121212221121111111111111111", "positions_angstrom": [[2.196, 2.339, 8.902], [9.922, 7.717, 14.098], [10.48, 1.223, 9.94], [10.174, 3.996, 5.068], [8.157, 4.181, 12.699], [6.128, 1.006, 5.546], [4.91, 2.014, 9.35], [4.032, 7.667, 8.169], [0.287, 7.834, 7.384], [8.171, 8.088, 7.733], [5.227, 0.585, 14.956], [9.475, 1.37, 5.459], [5.433, 10.312, 6.44], [3.673, 3.072, 9.046], [9.591, 9.164, 9.725], [9.284, 8.56, 12.832], [9.619, 8.668, 8.134], [2.504, 10.096, 6.702], [2.319, 4.42, 5.446], [2.261, 8.677, 5.9], [0.765, 8.012, 5.839], [6.8, 7.129, 9.724], [1.303, 0.606, 6.329], [10.314, 9.224, 5.229], [8.74, 10.696, 11.698], [5.412, 8.695, 6.123], [7.575, 3.194, 5.37], [0.396, 4.909, 13.229], [6.213, 9.793, 14.988], [3.455, 4.141, 10.296], [5.784, 7.896, 10.8], [9.222, 0.254, 10.17], [10.524, 3.887, 9.491], [4.936, 7.294, 6.865], [2.751, 3.808, 11.763], [0.922, 2.537, 9.92], [6.409, 2.52, 7.672], [6.594, 1.3, 8.734], [6.242, 6.45, 7.312], [1.65, 2.645, 11.378], [8.523, 5.543, 8.292], [8.007, 9.484, 12.519], [10.264, 0.127, 6.113], [7.924, 0.999, 9.481], [0.662, 4.384, 14.714], [0.678, 8.428, 14.804], [6.823, 8.835, 11.647], [7.397, 10.096, 13.881], [9.132, 2.937, 5.776], [0.816, 5.0, 5.7], [6.099, 10.469, 7.923], [2.176, 7.907, 10.047], [6.217, 2.586, 6.047], [9.75, 4.507, 8.166], [1.794, 4.984, 12.332], [9.269, 3.171, 7.381], [0.504, 5.069, 7.298], [4.152, 6.164, 5.989], [0.719, 6.55, 5.136], [5.521, 8.347, 15.007], [3.755, 4.588, 6.219], [3.951, 3.634, 12.796], [2.544, 9.824, 8.294], [3.454, 4.271, 7.783], [4.992, 6.773, 11.616], [7.463, 6.754, 8.305], [4.678, 8.966, 10.16], [8.01, 3.551, 14.169], [3.888, 0.28, 6.299], [4.923, 3.544, 5.721], [3.302, 8.664, 9.265], [9.679, 10.195, 7.576], [1.666, 0.985, 18.775], [3.021, 2.706, 20.44], [0.295, 2.698, 20.634], [4.425, 7.948, 20.93], [3.053, 0.949, 22.391], [8.305, 0.95, 22.391], [10.701, 4.327, 16.86], [6.87, 10.002, 16.481], [0.289, 6.195, 20.639], [8.299, 4.449, 22.405], [1.616, 4.435, 18.422], [9.447, 4.422, 18.802], [1.431, 2.574, 16.744], [3.961, 6.223, 16.791], [9.672, 4.445, 20.93], [3.049, 4.447, 22.4], [0.614, 0.943, 22.449], [9.406, 7.838, 18.525], [3.012, 6.192, 20.442], [9.762, 4.152, 12.314], [8.262, 6.192, 20.444], [8.072, 6.117, 18.303], [8.272, 2.708, 20.444], [0.296, 9.693, 20.631], [6.644, 2.715, 16.703], [4.266, 9.693, 16.982], [1.763, 2.697, 22.022], [8.302, 7.946, 22.395], [4.116, 7.894, 18.799], [5.86, 7.952, 22.46], [5.3, 7.843, 17.097], [0.276, 0.99, 17.343], [4.135, 2.745, 16.753], [9.421, 2.526, 16.826], [4.425, 4.449, 20.929], [7.014, 2.701, 22.027], [5.542, 9.697, 20.638], [6.561, 6.218, 16.831], [9.412, 0.957, 18.855], [6.844, 4.436, 18.555], [1.628, 8.068, 18.446], [4.142, 4.459, 18.734], [1.541, 9.921, 16.749], [0.61, 7.946, 22.454], [5.402, 4.429, 17.045], [5.865, 0.949, 22.452], [9.677, 7.944, 20.927], [5.858, 4.449, 22.458], [8.062, 9.72, 18.275], [4.431, 0.951, 20.926], [3.05, 7.946, 22.397], [7.009, 6.198, 22.03], [5.546, 2.702, 20.637], [8.037, 2.743, 18.316], [5.538, 6.2, 20.643], [2.826, 9.749, 18.384], [3.019, 9.696, 20.441], [2.609, 6.232, 18.319], [0.286, 8.202, 16.876], [6.992, 3.677, 11.683], [1.762, 9.693, 22.022], [8.911, 5.272, 16.621], [8.271, 9.696, 20.442], [2.787, 2.746, 18.318], [0.608, 4.444, 22.456], [9.682, 0.945, 20.924], [7.012, 9.698, 22.024], [4.18, 1.029, 18.763], [9.496, 9.887, 16.836], [1.758, 6.193, 22.026], [6.856, 8.078, 18.393], [5.405, 1.064, 17.109], [5.592, 5.077, 12.603], [8.308, 1.621, 15.095], [7.672, 5.787, 12.94], [6.903, 0.942, 18.522], [2.415, 5.901, 9.163], [7.597, 5.628, 15.043], [5.584, 2.625, 14.188], [3.082, 5.032, 14.846], [3.057, 9.655, 14.976], [5.534, 4.824, 14.863], [0.515, 7.87, 11.387], [8.839, 7.434, 15.235], [10.502, 6.48, 13.207], [1.055, 6.259, 16.804]]}, "run_times": ["melt and quench of 2 cells with the learned potential PET-MAD, 64 runs (158 atoms): 2,750 to 7,012 s each on 4 vCPUs (AMD EPYC, Intel Xeon).", "r²SCAN relaxation, 126 runs (158 atoms): 117 to 786 s each on 16 vCPUs (AMD EPYC, Intel Xeon).", "HSE06 single point, 4 runs (158 atoms): 365 to 646 s each on 16 vCPUs (AMD EPYC)."]}